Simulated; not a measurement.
{"formula": "ZnGa2GeN4", "space_group": "I-42m", "property": "point defect", "of": {"defect": "Zn vacancy"}, "method": {"name": "HSE06 supercell at one k-point, with the atoms held where r²SCAN left them after a search in PBEsol, and corrected for its size", "program": "VASP 6.6.1, with our DFT code for the band gap and the permittivities, and pydefect 0.10.1 for the correction", "known_error": "This sort of defect wasn't checked systematically, but donors' levels deeper than 0.1 eV were 0.3 eV from measured ones on average, and anion vacancies' 0.5 eV; it binds localised holes less deeply than our study in r²SCAN, by up to 2 eV in the widest gaps."}, "notes": ["Charges from +4 to −2 were calculated, in a supercell of 80 atoms whose images lie 10.0 Å apart. There, at one mean-value k-point, away from Γ, VASP relaxed 39 defect structures with PBEsol, and then, with r²SCAN, the best at each charge that the defect held. A relaxation stops, often at its first step in the second functional, once it is predicted to gain under 4 meV more in the first or 8 meV in the second, and that gain is counted. One that runs out of steps may have up to 50 meV left. The size correction (after Kumagai and Oba) uses a static permittivity of 9.9 to 10.1 by axis.", "At a charge of 0 or above, the vacancy's holes can bond the anions around it in many ways. So further starting structures brought those anions together, or moved one towards the empty site. The most promising new structures, if any, were also relaxed in r²SCAN, and count where it finds them clearly lower. A still lower one isn't ruled out.", "The remaining notes are on the crystal's structure and ground state.", "The gap in r²SCAN is typically 20 to 30% too narrow, by our tests."], "caution": "Some of these results are doubtful; see the notes after them.", "values": {"host_band_gap_eV": 2.99, "stable_charges": [1, -1, -2], "further_charges_may_be_stable": true, "transition_levels": [{"charges": "+1/-1", "above_valence_band_eV": 0.78, "below_conduction_band_eV": 2.21}, {"charges": "-1/-2", "above_valence_band_eV": 1.46, "below_conduction_band_eV": 1.53}]}, "structure": {"cell": {"a": 4.524, "c": 8.867}, "sites": [["Zn", "2a", 0, 0, 0], ["Ga", "4d", 0, 0.5, 0.25], ["Ge", "2b", 0, 0, 0.5], ["N", "8i", 0.234, 0.234, 0.3748]], "relaxed_in": "r²SCAN", "starting_structure": "a calculated one from the Alexandria database"}, "ground_state": {"method": "r²SCAN", "program": "our DFT code", "energy_above_hull_meV_per_atom": 6, "magnetic_order": "none"}, "notes_on_the_results": {"notes": ["VASP then ran HSE06 on seven of the defect's structures and on the perfect cell, with the atoms held. Those are the states that were stable in r²SCAN or might become so, and the hybrid hasn't tested any other charge. The valence-band top is the perfect cell's highest level, moved by r²SCAN's step from its k-point to the true top, and the gap of 3.0 eV is HSE06's by our DFT code.", "As the Fermi level rises through the gap, the defect's charge goes from +1 to −1, then −2. (+1/−1) lies 0.78 eV above the valence-band top and 2.21 eV below the conduction-band bottom. It takes more than one electron at once, but there the charge 0 lies 0.08 eV higher, so near that a negative U isn't shown. (−1/−2) lies 1.46 eV above the valence-band top and 1.53 eV below the conduction-band bottom.", "Counting from the valence-band top, the study from r²SCAN's energies, in the same gap, has (+4/+2) unsettled at 0.15 eV; (+2/−1) unsettled at 0.32 eV; (−1/−2) at 1.55 eV. That study's energy at a charge of −1 isn't plain r²SCAN's, whose self-interaction tends to spread a carrier. The trapped hole's energy is taken from its orbital, as calculated in the same structure without that carrier. Not all of that study's levels are settled.", "At a charge of −2, its 4 nearest N (at first 2.03 Å away) move about 0.1 Å outwards. At a charge of −1, with one unpaired electron and 71% of the atoms' spin on one N, its 4 nearest N (at first 2.03 Å away) move about 0.1 Å outwards. At a charge of +1, with one unpaired electron and 76% of the atoms' spin on three N, its 4 nearest N (at first 2.03 Å away) move by up to 0.2 Å outwards.", "At a charge of +2, HSE06 leaves a force of 1.7 eV/Å, net of any in the perfect cell, on an atom of a localised state that misses being stable by 0.26 eV, so that state might gain up to some tenths of an eV by relaxing. With self-interaction taken out, the study in r²SCAN traps a hole 1.55 eV from the valence-band top, at a charge of −1. Methods can differ by half an eV or more on such a carrier, even on one structure.", "The study in r²SCAN has these doubts, which the hybrid hasn't tested. With the Fermi level at the valence-band top, Ga on Zn's site and a distant vacancy of Ga together cost 2.1 eV less, so there this vacancy may turn into such a pair.", "HSE06 often makes so wide a gap too narrow, by a few tenths of an eV or, in the widest, by over 2 eV, so levels may lie further from one edge or both than is given, and one just inside the true gap may be missed."]}, "run_times": {"this_property": ["Our DFT code, r²SCAN single point (8 atoms, 5×5×5 k-mesh): 7 s on 4 vCPUs (AMD EPYC).", "Our DFT code, HSE06 single point (8 atoms, 5×5×5 k-mesh): 13 s on 16 vCPUs (AMD EPYC).", "Our DFT code, r²SCAN single point with band energies (8 atoms, 245 k-points, bands at 4 k-points): 8 s on 4 vCPUs (AMD EPYC).", "Our DFT code, r²SCAN DFPT Γ-point phonons, permittivity and Born charges with their ground state (8 atoms, 147 k-points, further k-points of its own for the field's response): 83 s on 4 vCPUs (Intel Xeon Platinum 8488C).", "pydefect, finite-size charge corrections, 52 runs: 2 to 3 s each on 4 vCPUs, summing to 2.1 min.", "Its runs, timed or not, include those on the perfect crystal, and the semilocal search for the defect's structures."]}}